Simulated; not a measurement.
{"formula": "K2LiGa3F12", "space_group": "R-3m", "property": "refractive index and optical absorption", "method": {"name": "r²SCAN by independent particles, moved to HSE06's gap, without excitons, local fields, phonons or spin–orbit coupling", "program": "dft", "known_error": "In our tests on 54 crystals with direct gaps over 1.2 eV, it missed the refractive index measured below the gap by 3% on average, while Abbe numbers were about a quarter too high, and absorption near the edge was often only half the measured."}, "notes": ["The onsets rest on HSE06's gap, which is too narrow in such halides, and leave out excitons, which lower a real edge and so take back part of that error. In our tests on five, that gap lay from 1.5 eV under the measured edge of absorption to 0.3 above it.", "The remaining notes are on the crystal's structure and ground state.", "The gap of a halide in r²SCAN is typically 25 to 35% too narrow, by our tests."], "values": {"refractive_index_at_long_wavelengths": 1.39, "electronic_permittivity": 1.93, "refractive_index_at_589_nm": 1.4, "refractive_index_at_589_nm_by_polarisation": {"across c": 1.39, "along c": 1.4}, "birefringence_at_long_wavelengths": 0.011, "birefringence_at_589_nm": 0.012, "abbe_number": 100, "onset_of_direct_absorption_at_1_per_μm_eV": 8.13, "onset_above_band_gap_eV": 0.36, "onset_of_direct_absorption_at_10_per_μm_eV": 8.91, "direct_absorption_at_589_nm_per_μm": 0, "efficiency_of_an_ideal_solar_cell_0.5_μm_thick_by_direct_absorption_percent": 0.0}, "structure": {"cell": {"a": 7.209, "c": 17.098}, "sites": [["K", "6c", 0, 0, 0.3528], ["Li", "3a", 0, 0, 0], ["Ga", "9d", 0.5, 0, 0.5], ["F", "18h", 0.1284, 0.8716, 0.188], ["F", "18h", 0.137, 0.863, 0.9377]], "relaxed_in": "r²SCAN", "starting_structure": "a calculated one from the Alexandria database"}, "ground_state": {"method": "r²SCAN", "program": "dft", "energy_above_hull_meV_per_atom": 27, "magnetic_order": "none"}, "notes_on_the_results": {"notes": ["Every transition is moved up by 1.42 eV, which makes the least direct gap 7.90 eV, as in HSE06. The band gap in HSE06 is 7.77 eV, and without phonons nothing is absorbed between the two.", "The transition across r²SCAN's least direct gap, at Γ, is forbidden or nearly so: its Kane energy 2|p|²/m is under 0.01 eV. The first transition at that point whose mean Kane energy is 1 eV or more lies 0.23 eV higher.", "Some polarisation reaches 1 per μm at 8.12 eV, and at 8.45 eV all of them do, a spread of 0.33 eV. By axis, it is first reached at 8.12 eV across c and 8.45 eV along c.", "Up to 15 eV, the mean ε₂, smoothed by 0.1 eV, has peaks of 0.88 at 10.6 eV, 1.2 at 13.5 eV, 1.2 at 14.3 eV and 1.2 at 14.8 eV."]}, "run_times": {"this_property": ["HSE06 single point with band energies (18 atoms, 3×3×3 k-mesh, bands at 4 k-points): 12 s on 16 vCPUs (AMD EPYC).", "r²SCAN single point with independent-particle optics (18 atoms, 4×4×4 k-mesh, 131 bands, k·p interpolation between the k-points): 68 s on 4 vCPUs (Intel Xeon).", "r²SCAN single point with independent-particle optics (18 atoms, 4×4×4 k-mesh, 1 k-point for the optics, 38 empty bands): 21 s on 4 vCPUs (Intel Xeon).", "Together these used 9.1 vCPU-minutes."]}}